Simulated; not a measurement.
{"formula": "CoRhIr", "space_group": "P3m1", "property": "Bader charges", "method": {"name": "r²SCAN, with Bader's analysis of the density", "program": "our DFT code", "known_error": "In our tests on over 100 crystals, our DFT code's and VASP's mean charges of an element differed by 0.01 e in the median, and by about 0.3 e at most, in perchlorates, where our DFT code's match a calculation with all the electrons."}, "notes": ["A Bader charge is not an oxidation state: in a salt it's usually smaller, and in an alloy it also counts how the atoms share the space.", "Our own script averages the atoms' charges, and gives any maximum of the density on a bond between two like atoms of a non-metal or metalloid to those atoms.", "Electrons between the atoms, as in an electride, count as an atom's unless the density has a maximum there.", "The values leave out spin–orbit coupling.", "The remaining notes are on the crystal's structure and ground state.", "r²SCAN puts the magnetic metals Cr, Fe and Co too low in energy beside many of their compounds, so one that has been made can seem unstable, most of all where that element is among its competing phases.", "r²SCAN can give a metal moments that are too large, or that the real one lacks, and can choose the wrong order."], "structure": {"cell": {"a": 2.666, "c": 6.405}, "sites": [["Co", "1a", 0, 0, 0], ["Rh", "1b", "1/3", "2/3", 0.3226], ["Ir", "1c", "2/3", "1/3", 0.6775]], "relaxed_in": "r²SCAN", "starting_structure": "a calculated one from the Alexandria database"}, "values": {"mean_charges_e": {"Co": 0.38, "Rh": -0.12, "Ir": -0.26}, "mean_basin_volumes_Å3": {"Co": 10.4, "Rh": 13.9, "Ir": 15.0}}, "ground_state": {"method": "r²SCAN", "program": "our DFT code", "energy_above_hull_meV_per_atom": 58, "magnetic_order": "antiferromagnetic"}, "run_times": {"this_property": ["Our DFT code, r²SCAN single point with Bader charges (6 atoms, 1,444 k-points, spin-polarised): 1.9 min on 4 vCPUs (Intel Xeon)."]}}